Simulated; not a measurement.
{"formula": "La4FeGa3O12", "space_group": "P-1", "property": "phonon spectrum", "method": {"name": "harmonic phonons by finite displacements in r²SCAN+U", "program": "The DFT code for the forces and phonopy 4.13 for the interpolation, with our own scripts for the force constants and sums", "known_error": "In our tests of r²SCAN on magnetic insulators, mostly with a U, the highest optical frequency at Γ, without any longitudinal shift, was typically 1% from the measured one and at worst 35% (17 crystals), and the entropy, which lacks the spins' part, up to 22% too low (4)."}, "notes": ["The force constants are from frozen waves at 8 distinct wavevectors, on a superlattice that is at least 11 Å across.", "The LO–TO splitting is from Born charges and ε∞ found by perturbation theory with PBEsol+U, on the crystal as relaxed in PBEsol+U, with a U of 3.5 eV on Fe, so the longitudinal modes and the highest frequency are less sure than the rest.", "The sums over the modes are given whether or not the crystal survives to each temperature, and leave out anharmonicity, thermal expansion and the spins' part.", "An instability between the calculated wavevectors could be missed, as could a weak one to a uniform strain.", "The Debye temperature is that of a Debye spectrum with the same mean frequency, and can lie far from the usual one, which rests on the sound waves.", "The dispersion's lines are in the reciprocal axes of the conventional cell, and run from Γ up to the wave that doubles the primitive cell. A point with * is interpolated, which is least sure for the lowest branches, and can make a real mode imaginary. At ζ = 0 the longitudinal modes have their shift for that direction.", "Wavevectors q are in the reciprocal axes of the conventional cell.", "The remaining notes are on the crystal's structure and ground state.", "In our tests on oxides, the gap in r²SCAN with a U missed measured ones by 0.5 eV on average, and was about as often too wide as too narrow.", "r²SCAN+U can choose the wrong magnetic order, or give one to a crystal that really has none."], "structure": {"cell": {"a": 5.534, "b": 5.525, "c": 7.81, "alpha": 90.03, "beta": 89.97, "gamma": 89.99}, "sites": [["La", "2i", 0.0063, 0.476, 0.2511], ["La", "2i", 0.4947, 0.9754, 0.2509], ["Fe", "1a", 0, 0, 0], ["Ga", "1b", 0, 0, 0.5], ["Ga", "1e", 0.5, 0.5, 0], ["Ga", "1h", 0.5, 0.5, 0.5], ["O", "2i", 0.0706, 0.9893, 0.747], ["O", "2i", 0.223, 0.7174, 0.038], ["O", "2i", 0.2258, 0.7247, 0.4613], ["O", "2i", 0.2749, 0.225, 0.4615], ["O", "2i", 0.2826, 0.2217, 0.0378], ["O", "2i", 0.4276, 0.4893, 0.749]], "relaxed_in": "r²SCAN+U (U = 2.5 eV on Fe)", "starting_structure": "a calculated one from the Materials Project"}, "values": {"has_imaginary_modes": false, "highest_frequency_cm-1": 699, "optical_frequencies_at_gamma_cm-1": [73, 85, 104, 110, 117, 119, 132, 136, 139, 150, 153, 160, 165, 166, 167, 176, 177, 195, 234, 238, 253, 260, 264, 265, 270, 280, 287, 288, 296, 301, 302, 310, 318, 319, 328, 333, 346, 348, 392, 404, 406, 408, 413, 423, 429, 440, 500, 506, 533, 543, 553, 560, 566, 585, 614, 672, 699], "frequencies_at_zone_boundary_cm-1": {"q = (0, 0, 1/2)": [58, 63, 71, 72, 112, 115, 115, 116, 119, 125, 126, 126, 145, 146, 167, 168, 171, 175, 190, 192, 209, 211, 241, 246, 258, 259, 269, 276, 280, 281, 288, 291, 303, 312, 317, 319, 330, 331, 337, 338, 392, 400, 403, 421, 425, 430, 448, 467, 474, 486, 502, 509, 547, 550, 571, 578, 625, 628, 689, 693], "q = (1/2, 1/2, 0)": [74, 76, 85, 88, 100, 101, 106, 107, 108, 110, 139, 140, 160, 168, 168, 169, 197, 197, 208, 209, 240, 240, 246, 248, 258, 268, 277, 283, 286, 286, 298, 298, 303, 304, 333, 339, 339, 342, 347, 349, 378, 383, 386, 393, 401, 421, 496, 500, 506, 514, 536, 540, 551, 553, 562, 569, 621, 624, 662, 669], "q = (1/2, 0, 0)": [76, 77, 86, 86, 93, 95, 110, 112, 119, 121, 130, 133, 166, 170, 174, 175, 188, 188, 195, 198, 217, 220, 220, 221, 249, 262, 268, 270, 270, 276, 286, 288, 307, 307, 314, 320, 321, 324, 370, 370, 374, 376, 378, 380, 445, 466, 474, 488, 489, 499, 505, 523, 526, 533, 549, 551, 662, 662, 678, 685], "q = (0, 1/2, 0)": [82, 82, 85, 86, 99, 100, 118, 119, 120, 122, 127, 130, 162, 168, 191, 194, 197, 198, 203, 206, 208, 209, 248, 257, 265, 267, 268, 271, 280, 286, 290, 294, 304, 311, 320, 322, 327, 328, 356, 366, 378, 379, 403, 410, 443, 466, 466, 475, 479, 503, 507, 508, 517, 538, 549, 550, 653, 654, 674, 680], "q = (1/2, 0, 1/2)": [83, 84, 88, 90, 95, 97, 107, 109, 114, 116, 118, 120, 168, 169, 180, 182, 196, 197, 201, 205, 220, 220, 228, 229, 232, 243, 246, 254, 273, 277, 290, 295, 300, 303, 308, 310, 340, 346, 353, 354, 376, 377, 380, 383, 467, 480, 489, 490, 493, 495, 509, 515, 519, 522, 522, 532, 671, 677, 678, 682], "q = (1/2, 1/2, 1/2)": [83, 85, 85, 87, 100, 100, 102, 102, 123, 123, 125, 128, 178, 178, 181, 182, 213, 214, 215, 215, 217, 224, 227, 234, 258, 258, 268, 271, 291, 297, 298, 300, 317, 317, 319, 322, 342, 345, 346, 352, 372, 373, 376, 377, 455, 475, 484, 496, 499, 504, 506, 507, 545, 556, 557, 558, 650, 655, 656, 660], "q = (0, 1/2, 1/2)": [83, 86, 87, 87, 97, 99, 99, 100, 118, 123, 123, 124, 177, 181, 182, 184, 197, 200, 200, 202, 228, 237, 240, 243, 264, 267, 268, 272, 272, 276, 277, 281, 306, 310, 311, 316, 357, 360, 361, 362, 377, 382, 384, 387, 465, 479, 481, 487, 487, 492, 500, 504, 510, 514, 528, 535, 666, 672, 673, 677]}, "dispersion_cm-1": {"(ζ, 0, 0)": {"ζ = 0": [0, 0, 0, 73, 85, 104, 110, 117, 119, 132, 136, 139, 150, 153, 160, 165, 166, 176, 177, 188, 195, 234, 239, 253, 262, 265, 265, 278, 287, 288, 294, 297, 301, 310, 314, 318, 319, 328, 345, 348, 392, 404, 406, 408, 412, 423, 429, 440, 500, 506, 523, 534, 543, 553, 561, 568, 614, 636, 672, 699], "ζ = 1/4*": [47, 54, 81, 88, 89, 94, 109, 117, 125, 130, 131, 132, 158, 160, 162, 164, 173, 176, 185, 187, 212, 224, 233, 243, 263, 263, 271, 274, 277, 281, 286, 292, 300, 305, 319, 324, 333, 336, 338, 340, 381, 393, 396, 405, 425, 428, 447, 472, 507, 512, 517, 531, 532, 540, 543, 558, 644, 651, 670, 696], "ζ = 1/2": [76, 77, 86, 86, 93, 95, 110, 112, 119, 121, 130, 133, 166, 170, 174, 175, 188, 188, 195, 198, 217, 220, 220, 221, 249, 262, 268, 270, 270, 276, 286, 288, 307, 307, 314, 320, 321, 324, 370, 370, 374, 376, 378, 380, 445, 466, 474, 488, 489, 499, 505, 523, 526, 533, 549, 551, 662, 662, 678, 685]}, "(0, ζ, 0)": {"ζ = 0": [0, 0, 0, 73, 85, 104, 110, 117, 121, 132, 136, 139, 153, 159, 165, 165, 167, 176, 177, 184, 195, 235, 238, 260, 261, 265, 265, 270, 287, 288, 296, 301, 302, 310, 318, 319, 328, 333, 346, 348, 392, 401, 406, 408, 412, 423, 429, 440, 466, 500, 513, 534, 543, 560, 566, 585, 614, 623, 672, 699], "ζ = 1/4*": [48, 54, 68, 88, 100, 107, 110, 116, 125, 127, 130, 137, 160, 169, 172, 174, 177, 180, 189, 193, 207, 226, 233, 260, 267, 270, 273, 275, 284, 287, 290, 300, 303, 307, 316, 322, 324, 333, 337, 367, 375, 394, 411, 421, 426, 435, 436, 461, 473, 502, 509, 513, 536, 550, 558, 570, 632, 643, 668, 694], "ζ = 1/2": [82, 82, 85, 86, 99, 100, 118, 119, 120, 122, 127, 130, 162, 168, 191, 194, 197, 198, 203, 206, 208, 209, 248, 257, 265, 267, 268, 271, 280, 286, 290, 294, 304, 311, 320, 322, 327, 328, 356, 366, 378, 379, 403, 410, 443, 466, 466, 475, 479, 503, 507, 508, 517, 538, 549, 550, 653, 654, 674, 680]}, "(0, 0, ζ)": {"ζ = 0": [0, 0, 0, 73, 85, 104, 110, 117, 119, 132, 136, 139, 150, 153, 165, 166, 167, 176, 177, 185, 196, 234, 238, 253, 260, 265, 270, 280, 285, 288, 292, 296, 302, 305, 318, 319, 328, 333, 346, 348, 392, 404, 406, 408, 412, 423, 429, 440, 485, 500, 510, 533, 544, 553, 565, 585, 614, 623, 672, 699], "ζ = 1/4*": [37, 39, 62, 74, 89, 100, 113, 118, 121, 130, 132, 134, 153, 158, 161, 167, 167, 170, 177, 193, 210, 223, 230, 254, 261, 263, 268, 279, 283, 286, 289, 293, 300, 306, 319, 322, 325, 334, 340, 344, 392, 402, 406, 410, 425, 428, 436, 444, 489, 492, 508, 520, 545, 552, 567, 582, 619, 626, 679, 697], "ζ = 1/2": [58, 63, 71, 72, 112, 115, 115, 116, 119, 125, 126, 126, 145, 146, 167, 168, 171, 175, 190, 192, 209, 211, 241, 246, 258, 259, 269, 276, 280, 281, 288, 291, 303, 312, 317, 319, 330, 331, 337, 338, 392, 400, 403, 421, 425, 430, 448, 467, 474, 486, 502, 509, 547, 550, 571, 578, 625, 628, 689, 693]}}, "density_of_states": {"bin_width_cm-1": 40, "percent_of_modes": [0, 3, 12, 6, 10, 8, 8, 11, 8, 6, 3, 4, 8, 6, 1, 1, 4, 1]}, "mean_frequency_cm-1": 311, "mean_frequency_by_element_cm-1": {"La": 130, "Fe": 264, "Ga": 239, "O": 394}, "debye_temperature_of_the_mean_frequency_K": 598, "widest_gap_cm-1": 29, "branch_groups": [{"branches": 56, "range_cm-1": [0, 585], "kinetic_energy_percent": {"O": 57, "La": 21, "Ga": 16}}, {"branches": 4, "range_cm-1": [614, 699], "kinetic_energy_percent": {"O": 96}}], "zero_point_energy_meV_per_atom": 57.9, "vibrational_free_energy_meV_per_atom": {"50 K": 58, "100 K": 56, "200 K": 46, "298 K": 27, "600 K": -67, "1000 K": -248}, "vibrational_entropy_J_per_K_mol_atoms": {"50 K": 1.4, "100 K": 5.4, "200 K": 14.3, "298 K": 21.7, "600 K": 37.2, "1000 K": 49.4}, "isochoric_heat_capacity_J_per_K_mol_atoms": {"50 K": 3.3, "100 K": 8.9, "200 K": 16.6, "298 K": 20.2, "600 K": 23.5, "1000 K": 24.4}, "isochoric_specific_heat_at_298_K_J_per_g_K": 0.399, "mean_on_site_force_constant_N_per_m": {"La": 182, "Fe": 260, "Ga": 269, "O": 168}, "rms_displacement_along_one_axis_at_298_K_Å": {"La": 0.071, "Fe": 0.061, "Ga": 0.059, "O": 0.082}, "rms_displacement_along_one_axis_at_0_K_Å": {"La": 0.033, "Fe": 0.037, "Ga": 0.035, "O": 0.057}, "rms_displacement_by_axis_at_298_K_Å": {"La": {"a": 0.069, "b": 0.074, "c": 0.07}, "Fe": {"a": 0.06, "b": 0.061, "c": 0.061}, "Ga": {"a": 0.059, "b": 0.059, "c": 0.059}, "O": {"a": 0.08, "b": 0.085, "c": 0.081}}}, "ground_state": {"method": "r²SCAN+U", "program": "dft", "energy_above_hull_meV_per_atom": 6, "magnetic_order": "antiferromagnetic"}, "notes_on_the_results": {"notes": ["The optical frequencies at Γ are without the shift of the longitudinal modes, which takes none above the highest.", "The zone's boundary is listed only where a wave doubles the cell. The softest mode there has 74% of its kinetic energy on La and 16% on O, and moves the atoms mostly along b. O moves furthest.", "The forces are those of its calculated antiferromagnetic order at 0 K."]}, "run_times": {"this_property": ["r²SCAN+U single point, 289 runs (spin-polarised): from 24 s (40 atoms, 32 k-points) to 2.5 min (80 atoms, 16 k-points) on 16 vCPUs, summing to 5.4 h.", "PBEsol+U single point, 2 runs (40 atoms, spin-polarised): 19 s (16 k-points) and 47 s (90 k-points) on 16 vCPUs (Intel Xeon).", "PBEsol+U relaxation (40 atoms, 16 k-points, spin-polarised, 5 steps): 36 s on 16 vCPUs (Intel Xeon).", "PBEsol+U single point with band energies, 3 runs (40 atoms, 90 k-points, spin-polarised): from 73 s (bands at 17 k-points) to 2.3 min (bands at 94 k-points) on 16 vCPUs (Intel Xeon), summing to 5.4 min.", "PBEsol+U DFPT permittivity and Born charges with their ground state (40 atoms, 36 k-points, further k-points of its own for the field's response, spin-polarised): 4.7 min on 16 vCPUs (Intel Xeon).", "phonopy, phonon spectrum and thermal properties from given force constants (20 atoms): 10 s on 4 vCPUs (AMD EPYC).", "phonopy, phonon density of states from given force constants (20 atoms): 4 s on 4 vCPUs (AMD EPYC).", "phonopy, phonon dispersion from given force constants (20 atoms): 1 s on 4 vCPUs (AMD EPYC).", "Together these used 90 vCPU-hours."]}}